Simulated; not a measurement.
{"formula": "AgPt2S4", "space_group": "Fd-3m", "property": "relaxed structure and formation energy", "method": {"name": "r²SCAN", "program": "dft", "known_error": "On compounds other than oxides and halides in our tests, it missed measured formation enthalpies by 0.06 eV per atom and volumes by 1.6% on average. Its competing phases and elements may have used any of our builds. Put on one zero, their energies agreed within 0.13 meV per atom in nine of ten, but about one magnetic run in fifty ended in another state."}, "notes": ["A learned potential took the relaxation's first steps, and DFT finished it. No distortion of lower symmetry was looked for, except any that an order of spins or orbitals brings, so the crystal may be unstable against one.", "The values with spin–orbit coupling rest on a further run, with no atom moved. All the others leave it out.", "The hull is built from a list of measured and predicted phases of these elements, in the same method. Most of those were relaxed by a learned potential and then loosely by DFT, which in a few left the potential's cell as it was.", "In our tests the cohesive energies of 22 transition metals missed by 0.4 eV per atom on average, and a compound carries its elements' errors in proportion.", "The states at the Fermi level are averaged over about 0.1 eV.", "The formation energy is relative to fcc Ag, fcc Pt and orthorhombic S₈."], "values": {"formation_energy_eV_per_atom": -0.342, "energy_above_hull_meV_per_atom": 57, "cohesive_energy_eV_per_atom": 4.06, "band_gap_eV": 0.0, "states_at_fermi_level_per_eV_per_atom": 0.63, "unenhanced_sommerfeld_coefficient_mJ_per_K2_per_mol_of_atoms": 1.49, "density_g_per_cm3": 7.69, "volume_Å3_per_atom": 19.33, "magnetic_order": "none", "formation_energy_with_spin_orbit_eV_per_atom": -0.34, "band_gap_with_spin_orbit_eV": 0.0, "states_at_fermi_level_with_spin_orbit_per_eV_per_atom": 0.66, "dimensions_of_bonding": 3, "is_polar": false, "nearest_neighbours_Å": {"Pt–S": 2.42, "Ag–S": 2.5}, "neighbours": {"Ag": "4 S at 2.50 Å [AgS₄ tetrahedron]", "Pt": "6 S at 2.42 Å [PtS₆ octahedron, angles 82 to 98°]", "S": "3 Pt at 2.42 Å and 1 Ag at 2.50 Å"}, "shortest_distances_of_other_pairs_Å": {"Pt–Pt": 3.63}, "lowest_mixture_of_other_formulas": [{"formula": "PtS2", "space_group": "P-3m1", "share_of_atoms": 0.643, "formation_energy_eV_per_atom": -0.45, "structure_is_from": "the Materials Project"}, {"formula": "Ag2S", "space_group": "Cmcm", "share_of_atoms": 0.214, "formation_energy_eV_per_atom": -0.125, "structure_is_from": "the Materials Project"}, {"formula": "PtS", "space_group": "P4_2/mmc", "share_of_atoms": 0.143, "formation_energy_eV_per_atom": -0.546, "structure_is_from": "the Materials Project"}], "energy_above_that_mixture_meV_per_atom": 52}, "structure": {"origin_choice": 2, "cell": {"a": 10.268}, "sites": [["Ag", "8a", 0.125, 0.125, 0.125], ["Pt", "16d", 0.5, 0.5, 0.5], ["S", "32e", 0.2655, 0.2655, 0.2655]], "relaxed_in": "r²SCAN", "before_relaxation": {"source": "a calculated one from the Alexandria database", "space_group": "Fd-3m", "origin_choice": 2, "cell": {"a": 10.352}, "sites": [["Ag", "8a", 0.125, 0.125, 0.125], ["Pt", "16d", 0.5, 0.5, 0.5], ["S", "32e", 0.2662, 0.2662, 0.2662]]}}, "notes_on_the_results": {"notes": ["Through its 4 S, Ag shares corners with 12 Pt. Through its 6 S, Pt shares edges with 6 Pt, and corners with 6 Ag.", "The crystal lies 57 meV per atom above another structure of this formula, one built by analogy with a form of CuPt₂S₄, in space group P2/m. That structure has a formation energy of −0.399 eV per atom and 19.5 Å³ per atom, and is listed with 14 atoms in its primitive cell. On its own mesh of k-points, that structure's gap is 0.5 eV in r²SCAN (a full calculation, which looks between those k-points, may find it up to 1 eV narrower, or closed).", "No lower state came from starting with parallel or opposed spins."]}, "run_times": {"relaxation_and_ground_state": ["The learned potential PET-MAD, first guess at the structure, which DFT may not use (14 atoms): 13 s on 4 vCPUs (Intel Xeon).", "r²SCAN single point, 8 runs (14 atoms): from 4 s (5×5×5 k-mesh, light settings) to 28 s (5×5×5 k-mesh, spin-polarised, light settings) on 4 vCPUs, summing to 95 s.", "r²SCAN single point, 2 runs (28 atoms, 64 k-points, spin-polarised, light settings): 25 to 30 s each on 16 vCPUs (Intel Xeon).", "r²SCAN relaxation (14 atoms, 5×5×5 k-mesh, 6 steps): 9 s on 4 vCPUs (AMD EPYC).", "r²SCAN single point with band energies (14 atoms, 6×6×6 k-mesh, bands at 47 k-points): 10 s on 16 vCPUs (Intel Xeon).", "r²SCAN single point with density of states (14 atoms, 4×4×4 k-mesh, 8×8×8 k-mesh for the density of states): 19 s on 4 vCPUs (Intel Xeon).", "r²SCAN+SOC single point with density of states (14 atoms, 4×4×4 k-mesh, 8×8×8 k-mesh for the density of states): 17 s on 16 vCPUs (Intel Xeon).", "Together these used 31 vCPU-minutes."]}}